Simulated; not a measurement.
{"formula": "BaAg2TiSe3S", "space_group": "P1", "property": "refractive index and optical absorption", "method": {"name": "r²SCAN+rVV10 by independent particles, moved to HSE06's gap, without excitons, local fields, phonons or spin–orbit coupling", "program": "dft", "known_error": "In our tests on 54 crystals with direct gaps over 1.2 eV, it missed the refractive index measured below the gap by 3% on average, while Abbe numbers were about a quarter too high, and absorption near the edge was often only half the measured."}, "notes": ["The onsets share the error of HSE06's gap. In our tests on nine compounds of Cu with an early transition metal, HSE06 was usually too wide, by 0.3 eV on average, and in two such oxides of Ag it was within 0.25.", "Coordinates of k are in the reciprocal axes of the conventional cell.", "The remaining notes are on the crystal's structure and ground state.", "r²SCAN+rVV10 puts Cu's and Ag's filled d levels too high, so such a compound's gap is typically 0.6 to 1.1 eV too narrow, and can close."], "caution": "Some of these results are doubtful; see the notes after them.", "structure": {"cell": {"a": 6.347, "b": 6.48, "c": 6.613, "alpha": 100.71, "beta": 117.88, "gamma": 108.89}, "sites": [["Ag", "1a", 0, 0, 0], ["Ag", "1a", -0.0016, 0.2617, 0.3967], ["Ba", "1a", 0.4506, 0.6721, 0.1869], ["Ti", "1a", 0.5043, 0.1994, 0.7083], ["Se", "1a", 0.0937, 0.8531, 0.358], ["Se", "1a", 0.5107, 0.1739, 0.0706], ["Se", "1a", 0.5063, 0.5663, 0.6892], ["S", "1a", 0.8647, 0.2025, 0.7171]], "relaxed_in": "r²SCAN+rVV10", "starting_structure": "a calculated one from the Open Quantum Materials Database"}, "values": {"refractive_index_at_long_wavelengths": 2.73, "electronic_permittivity": 7.46, "refractive_index_at_589_nm": 3.11, "refractive_index_at_589_nm_by_polarisation": {"at 50° from c": 2.89, "at 45° from b": 3.13, "at 40° from a": 3.3}, "birefringence_at_long_wavelengths": 0.097, "birefringence_at_589_nm": 0.407, "abbe_number": null, "onset_of_direct_absorption_at_1_per_μm_eV": 1.36, "onset_above_band_gap_eV": 0.02, "onset_of_direct_absorption_at_10_per_μm_eV": 2.26, "direct_absorption_at_589_nm_per_μm": 5.9, "efficiency_of_an_ideal_solar_cell_0.5_μm_thick_by_direct_absorption_percent": 32.1}, "ground_state": {"method": "r²SCAN+rVV10", "program": "dft", "energy_above_hull_meV_per_atom": 47, "magnetic_order": "none"}, "notes_on_the_results": {"notes": ["Every transition is moved up by 0.60 eV, which makes the least direct gap 1.34 eV, as in HSE06. That is also its band gap.", "The transition across r²SCAN+rVV10's least direct gap, at the zone-boundary point k = (−0.5, 0.5, 0.5), is weak: its Kane energy 2|p|²/m is 0.61 eV, as a mean over polarisations. The first transition at that point whose mean Kane energy is 1 eV or more lies 2.07 eV higher.", "Some polarisation reaches 1 per μm at 1.34 eV, and at 1.72 eV all of them do, a spread of 0.37 eV. The first polarisation lies at 45° from c and the last at 35° from b, 88° apart.", "Up to 8 eV, the mean ε₂, smoothed, has peaks of 8.9 at 4.2 eV and 5.7 at 7.2 eV.", "Light of 589 nm lies above the direct gap, so the index there is the real part of a complex one, which we haven't tested and which can change fast with the wavelength. The mean index rises by 0.1423 from 656 to 486 nm, for an Abbe number of 14.8, which doesn't count, since the crystal absorbs at or near those wavelengths.", "Sunlight (AM1.5G) offers 35.0 mA/cm² above the band gap of 1.34 eV, of which a film 500 nm thick on a mirror, with no reflection at its front, absorbs 33.4. With only the radiative loss of a perfect absorber with that gap, a film's efficiency would be 32.1%.", "The remaining notes are on the crystal's structure and ground state.", "The crystal's relaxation moved far from the starting structure."]}, "run_times": {"this_property": ["HSE06 single point with band energies (8 atoms, 80 k-points, bands at 5 k-points): 61 s on 16 vCPUs (AMD EPYC).", "r²SCAN+rVV10 single point with independent-particle optics, 2 runs (8 atoms, 192 k-points): 37 s (1 k-point for the optics, 23 empty bands) and 4.0 min (49 empty bands) on 16 vCPUs (AMD EPYC).", "Together these used 89 vCPU-minutes."]}}